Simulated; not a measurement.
{"formula": "SrCu5", "space_group": "P6/mmm", "property": "Raman spectrum", "method": {"name": "harmonic modes at Γ, from force constants by perturbation theory in r²SCAN", "program": "The DFT code, with our own scripts for the modes and their symmetries", "known_error": "In our tests on 8 metals, half of 23 measured Raman lines were met within 2.1%, but three were 13 to 15% off."}, "notes": ["The lines' areas aren't calculated.", "The k-points can move a metal's low modes far: in our tests a denser mesh raised one by half in one metal, and made a large imaginary one real in another."], "caution": "Some of these results are doubtful; see the notes after them.", "structure": {"cell": {"a": 5.222, "c": 3.979}, "sites": [["Sr", "1a", 0, 0, 0], ["Cu", "2c", "1/3", "2/3", 0], ["Cu", "3g", 0.5, 0, 0.5]], "relaxed_in": "r²SCAN", "starting_structure": "a measured one from the Crystallography Open Database"}, "values": {"lines_allowed_by_symmetry": 1, "strongest_line_cm-1": 123, "strongest_line_percent_of_area": null, "strongest_line_efficiency_1e-9_per_cm_per_sr": null, "total_efficiency_1e-9_per_cm_per_sr": null, "lines": [{"frequency_cm-1": 123, "symmetry": "E2g", "kinetic_energy_and_motion": "Cu 100%"}], "optical_modes_by_where_symmetry_allows_them": {"Raman": "E2g", "infrared": "2A2u + 3E1u", "neither Raman nor infrared": "B1g + B1u + B2u + E2u"}}, "ground_state": {"method": "r²SCAN", "program": "dft", "energy_above_hull_meV_per_atom": 0, "magnetic_order": "none"}, "notes_on_the_results": {"notes": ["In r²SCAN the crystal has no gap, so any laser would be in resonance.", "A separate calculation of its harmonic spectrum, by frozen waves, found no imaginary mode at its own wavevectors."]}, "run_times": {"this_property": ["r²SCAN DFPT Γ-point phonons with their ground state (6 atoms, 1,300 k-points): 9.3 min on 16 vCPUs (AMD EPYC)."]}}